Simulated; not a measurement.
{"formula": "KGdSiSe4", "space_group": "P2_1", "property": "electric field gradients and quadrupole couplings", "method": {"name": "r²SCAN+rVV10", "program": "dft", "known_error": "In our tests on 74 crystals, none a known magnet or with a U, 83 quadrupole couplings lay typically 10% from the measured ones, but small ones can be far off, and in four salts with nearly degenerate d orbitals Fe's Mössbauer splittings were mostly 1.6 to 3 times too large."}, "notes": ["The gradients are for atoms at rest. Vzz is the tensor's principal value of largest size. A coupling is the size of eQVzz/h, for the isotope's tabulated quadrupole moment Q (Stone, IAEA, INDC(NDS)-0833, 2021). A site's number counts its element's sites in the structure's order.", "Spin–orbit coupling is left out, which can move the gradients at and beside Gd. In our tests it moved some heavy elements' by next to nothing, and Bi's in Bi₂Se₃ by over half.", "The gradient at Gd is less sure than the known error says: in our tests on three metals, Gd's was 0.4 to 1.6 times the measured one.", "The gradients are those of the magnetic state, whose order, uneven filling of the orbitals or slight distortion can give a site a gradient or an asymmetry that the structure's symmetry forbids. Where it makes a site's atoms differ, the largest is given. An NQR line leaves out the hyperfine field of that order, which would split it.", "The remaining notes are on the crystal's structure and ground state.", "The gap in r²SCAN+rVV10 is typically 20 to 30% too narrow, by our tests.", "r²SCAN+rVV10 can choose the wrong magnetic order, or give one to a crystal that really has none."], "caution": "The crystal's structure or ground state is in some doubt; see the notes after the results.", "structure": {"cell": {"a": 6.667, "b": 6.923, "c": 8.813, "beta": 107.99}, "sites": [["K", "2a", 0.2427, 0, 0.4376], ["Gd", "2a", 0.2689, 0.0116, 0.9478], ["Si", "2a", 0.2826, 0.4757, 0.1798], ["Se", "2a", 0.0783, 0.4225, 0.9249], ["Se", "2a", 0.0857, 0.4749, 0.345], ["Se", "2a", 0.47, 0.738, 0.7708], ["Se", "2a", 0.4855, 0.746, 0.2126]], "relaxed_in": "r²SCAN+rVV10", "starting_structure": "a guess, made by putting other elements into another crystal's structure, and relaxing or resizing it with learned potentials"}, "values": {"sites": {"K": {"Vzz_1e21_V_per_m2": 0.86, "asymmetry": 0.36, "Vzz_axis": "at 54° to its shortest bond (to Se)", "isotope": "39K", "quadrupole_coupling_size_MHz": 1.26, "highest_NQR_line_MHz": 0.644}, "Gd": {"Vzz_1e21_V_per_m2": -7.1, "asymmetry": 0.73, "isotope": "155Gd", "quadrupole_coupling_size_MHz": 218, "highest_NQR_line_MHz": 118}, "Si": {"Vzz_1e21_V_per_m2": -0.82, "asymmetry": 0.61}, "Se1": {"Vzz_1e21_V_per_m2": 22.3, "asymmetry": 0.3}, "Se2": {"Vzz_1e21_V_per_m2": 25.8, "asymmetry": 0.25}, "Se3": {"Vzz_1e21_V_per_m2": 21.8, "asymmetry": 0.14}, "Se4": {"Vzz_1e21_V_per_m2": 22.9, "asymmetry": 0.08}}}, "ground_state": {"method": "r²SCAN+rVV10", "program": "dft", "energy_above_hull_meV_per_atom": 0, "magnetic_order": "antiferromagnetic", "kind_of_order_is_decided_in_this_method": false}, "notes_on_the_results": {"notes": ["The remaining notes are on the crystal's structure and ground state.", "The magnetic order is undecided, since the lowest states are too close to rank with confidence."]}, "run_times": {"this_property": ["r²SCAN+rVV10 single point with electric field gradients (14 atoms, 96 k-points, spin-polarised): 67 s on 16 vCPUs (AMD EPYC)."]}}